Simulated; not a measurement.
{"formula": "Sc4Ru7Si6", "space_group": "Im-3m", "property": "orbital make-up of the electronic states", "method": {"name": "r²SCAN, with Löwdin's projections of the states", "program": "our DFT code", "known_error": "In our tests on 61 crystals, our DFT code and VASP agreed within 0.05 eV on a centre and 1 point on a share nine times in ten, but another choice of orbitals often changes a share by 10 to 60% of itself, and typically moves a centre by 0.1 eV, or by 0.3 for an early metal's d and 0.7 for a metal's p."}, "notes": ["Our DFT code projects the states on free atoms' orbitals, made orthogonal by Löwdin's method, and our own script averages over energy, so counts and shares are approximate.", "A shell's centre is the mean energy of the middle 80% of its filled states, over all its element's atoms, and its marks are the means around their 10% and 90% points. Its count includes its share of the bonds, so a formally empty shell has one too.", "Energies are from the Fermi level, and states are counted down to −12 eV, or −17 for Sc 3d and Si 3p. A shell may have gaps between its marks, so its centre is a mean and needn't be a level. Weight in a distant band can pull a mark far out, and the centre too.", "Densities of states are of both spins, and are converged to about 5%, except beside narrow peaks and in dips. Those at the Fermi level are averaged over about 0.1 eV, so beside a steep edge they take in its tail.", "The rest of the states lies in shells that aren't named, such as most elements' outer s, or in no orbital, as between the atoms. Most metals' empty p shells aren't projected on, so their neighbours' counts and shares take in part of that weight.", "The d shell of Sc is wide enough to take in part of the neighbours' states, so its weight in the filled states and at the Fermi level can be too high."], "values": {"filled_shells": {"Sc 3d": {"electrons_per_atom": 1.8, "centre_eV": -2.36, "lower_mark_eV": -6.0, "upper_mark_eV": -0.4}, "Ru 4d": {"electrons_per_atom": 7.5, "centre_eV": -2.43, "lower_mark_eV": -5.0, "upper_mark_eV": -0.5}, "Si 3p": {"electrons_per_atom": 2.8, "centre_eV": -3.31, "lower_mark_eV": -5.7, "upper_mark_eV": -0.7}}, "states_at_the_fermi_level_per_eV_per_atom": 0.6, "mean_states_per_eV_per_atom_in_ranges_from_the_fermi_level": {"−1.5 to 0 eV": 0.78, "−0.3 to 0 eV": 0.91, "0 to 0.3 eV": 0.52, "0 to 1.5 eV": 0.4}, "shares_at_the_fermi_level_percent": {"Ru 4d": 69, "Si 3p": 14, "Sc 3d": 9, "the rest": 7}, "states_at_the_fermi_level_per_eV_per_atom_of_its_element": {"Sc 3d": 0.24, "Ru 4d": 1.0, "Si 3p": 0.24}}, "structure": {"cell": {"a": 7.99}, "sites": [["Sc", "8c", 0.25, 0.25, 0.25], ["Ru", "2a", 0, 0, 0], ["Ru", "12d", 0.25, 0, 0.5], ["Si", "12e", 0.3138, 0, 0]], "relaxed_in": "r²SCAN", "starting_structure": "a calculated one from the Alexandria database"}, "ground_state": {"method": "r²SCAN", "program": "our DFT code", "energy_above_hull_meV_per_atom": 99, "magnetic_order": "none"}, "notes_on_the_results": {"notes": ["Within 1.5 eV of the Fermi level the density of states, per eV and atom and averaged over about 0.1 eV, is highest (1.08) at −0.20 eV. Within 1.5 eV of the Fermi level it is lowest (0.018) at +1.30 eV."]}, "run_times": {"this_property": ["Our DFT code, r²SCAN single point with density of states (17 atoms, 7×7×7 k-mesh, 12×12×12 k-mesh for the density of states): 23 s on 16 vCPUs (Intel Xeon)."]}}